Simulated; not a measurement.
{"what": "The least recoil energy that knocks F off a surface, as in sputtering and in the ion step of plasma atomic layer etching", "surface": "bare W(110), then modified (added F: 1 in the cell, or 1.2 per nm²)", "kick": "It's given to the F atom, along the outward normal.", "series": "Other records change the material, its ending, the modifier, its coverage, the kicked atoms or the angle.", "method": "Born–Oppenheimer molecular dynamics in plane-wave PAW DFT, with r²SCAN in VASP, a cutoff of 400 eV and no dipole correction. It has a shifted 2×2 mesh, Gaussian smearing of 0.2 eV, whose free energy it follows, and the PAW files F and W.", "search": "The kicked atoms are given one common velocity, and the rest start still, at 0 K. Velocity Verlet moves them on VASP's forces, with no thermostat and a time step that keeps each move under about 0.1 Å. As bonds stretch, the electrons are solved again from spin-polarised starts, and a lower state is taken. A trial near the threshold then goes back to about where that state became the lower. The energy that it still gains is added to the outward motion of the kicked atoms and their ligands. A trial ends once the leading atom has turned back, or has come clear, with whatever it carries, by 2.5 Å more than the covalent radii's sum and at least 4 Å, or by 0.8 Å less once it's over the whole slab and pulled by under 0.2 eV/Å. One that does neither in 1.6 ps or 700 steps, or that nears the slab's next image, counts as not leaving. One that is clear counts as leaving if it has energy to spare. That is its kinetic energy along the normal, less the binding that remains and the numerical drift of the total energy, of which a hot molecule, or one with atoms that weren't kicked, is charged only its rise's share. The binding comes from the slab and the fragment calculated apart, each neutral and as it stands. Kicks are tried until one that takes it off and one that doesn't lie within 6%. That assumes that a stronger kick never does less, which can fail where the atom runs into others or can take them with it. Where that seemed likely, a weaker kick was tried too.", "limits": "This is one site and one direction, and counts only the first flight. What leaves is taken to be neutral, and the electrons stay in their lowest state that was found. Their total spin is free to change, which a real flight may be too quick for, and would then cost more. There are no vibrations, which would spread the threshold, and no spin–orbit coupling, which would lower it for a heavy open-shell atom. It isn't the ion energy at which sputtering begins, since an ion passes on only part of its energy, and that has to be turned outwards.", "check_against_measurements": "Three thresholds in r²SCAN were checked against electron-beam damage. A threshold's largest part is the energy to free an atom, which was checked by 24 elements' cohesive energies, without zero-point or spin–orbit terms. In r²SCAN those are a mean of 0.36 eV (6%) off, and the differences between elements 0.51 eV (25%), of which 94% have the right sign. The three thresholds meet the marks that were set beforehand, but those differences miss theirs, of 20%, so a comparison between elemental solids is rough. Its bonds to other elements weren't checked.", "slab": "W₆₀F, over 85 Å². The slab was cut from the bulk crystal, with 5 atomic layers. The lowest 2 are held at the bulk's places. The modified layer is the lowest, in r²SCAN+rVV10 in our DFT code, of those that learned potentials proposed after 7,409 trial structures. A plasma leaves a layer that is less ordered, and often thicker. Its lattice is r²SCAN+rVV10's, from our DFT code. Its free atoms were relaxed in r²SCAN in VASP, to a largest force of 0.04 eV/Å.", "threshold_in_r²SCAN": {"eV": 5.16, "between_eV": [5.018, 5.294], "found": "where the spare energy vanishes, by interpolation", "the_F_leaves_just_above_it_as": "F", "ratio_to_the_frozen_removal_energy": 1.01}, "doubts": ["Some of these results are doubtful; see the notes after them."], "the_kicked_atoms": {"about": "In r²SCAN, before the kick. Bonds are judged by distance, up to 1.25 times the covalent radii's sum, but none is counted between a compound's cations, and only one for an H on a non-metal. Bader's charges scatter by about 0.1 e between like atoms.", "kicked_mass_Da": 19.0, "depth_of_the_F_under_the_highest_atom_Å": 0.0, "bonds_to_the_rest_Å": {"F–W": [2.13, 2.13]}, "Bader_charges_e": {"the_kicked_F": -0.7, "mean_of_the_atoms_that_hold_it": {"W": 0.22}}}, "frozen_removal_energy": {"about": "The energy to take the kicked atoms far away with every atom frozen, theirs and the slab's, as single points on the r²SCAN structure. The slab and the free atoms are each neutral, and each the lowest that a few starting spins led to. The other methods start from r²SCAN's electronic states, and only rVV10 has long-range dispersion. Nothing relaxes, so it's more than a desorption energy.", "eV": {"r²SCAN": 5.11, "r²SCAN+rVV10": 5.18, "PBEsol": 5.45, "RPBE": 4.71}, "the_methods": "agree that it costs energy", "spread_eV": 0.73, "spread_%_of_r²SCAN's": 14.4, "moments_in_r²SCAN_μB": {"free F": 1, "the slab that is left": 0.04}}, "trials_in_r²SCAN": [{"kick_eV": 5.018, "outcome": "F comes clear, but would fall back", "after_fs": 71, "steps_calculated": 37, "highest_rise_Å": 2.92, "kinetic_energy_along_the_normal_eV": 0.68, "binding_that_remains_eV": 0.79, "spare_eV": -0.14, "gained_by_changes_of_spin_state_eV": 0.03, "drift_of_the_total_energy_%_of_the_kick": 0.5}, {"kick_eV": 5.294, "outcome": "F leaves", "after_fs": 57, "steps_calculated": 32, "highest_rise_Å": 2.66, "kinetic_energy_along_the_normal_eV": 1.02, "binding_that_remains_eV": 0.86, "spare_eV": 0.14, "gained_by_changes_of_spin_state_eV": 0.04, "drift_of_the_total_energy_%_of_the_kick": 0.4}, {"kick_eV": 7.454, "outcome": "F leaves", "after_fs": 36, "steps_calculated": 28, "highest_rise_Å": 2.5, "kinetic_energy_along_the_normal_eV": 3.27, "binding_that_remains_eV": 0.91, "spare_eV": 2.31, "gained_by_changes_of_spin_state_eV": 0.06, "drift_of_the_total_energy_%_of_the_kick": 0.7}], "the_slowest_flight_that_left": {"about": "In r²SCAN, after the kick of 5.294 eV. The rise, the kinetic energy and the pull are along the normal, for the centre of mass of the kicked atoms with any ligands that hung on them, less any that have broken away. Their moment is that within the PAW spheres, which hold only part of it.", "columns": ["fs", "rise_Å", "kinetic_energy_eV", "the_cell's_potential_energy_eV", "pull_back_eV_per_Å", "moment_μB"], "rows": [[7.59, 0.54, 4.3, 0.99, 2.8, 0.0], [16.44, 1.07, 2.9, 2.38, 2.34, 0.0], [25.37, 1.51, 2.01, 3.27, 1.7, 0.0], [38.54, 2.04, 1.28, 3.96, 1.01, 0.0], [54.14, 2.57, 1.04, 4.19, 0.33, 0.45]], "hardest_pull_eV_per_Å": 2.85, "at_a_rise_of_Å": 0.62, "as_F_comes_clear": {"angle_from_the_normal_deg": 0, "kinetic_energy_of_its_sideways_motion_eV": 0.0, "kinetic_energy_of_the_slab_eV": 0.08, "largest_move_of_an_atom_of_the_slab_Å": 0.05}}, "least_energy_of_a_particle_that_could_give_the_kick": {"about": "By the kinematics of one elastic head-on collision, from the r²SCAN threshold. They hold only for one direct hit from behind the atom, as by an electron that has crossed a thin foil, and aren't thresholds for a plasma's ions.", "an_ion_eV": {"He": 8.97, "Ne": 5.16, "Ar": 5.91, "Kr": 8.56, "Xe": 11.7}, "an_electron_keV": 42.9}, "tests_of_the_method": {"The frozen removal energy in r²SCAN on a shifted 4×4 mesh": {"eV": 5.07, "difference_eV": -0.04, "difference_%": -0.8}}, "structure": {"about": "In Å, with atoms counted from 0.", "cell": [[10.485, 0.0, 0.0], [-3.813, 8.088, 0.0], [0.0, 0.0, 24.6]], "symbols": ["W", "W", "W", "W", "W", "W", "W", "W", "W", "W", "W", "W", "W", "W", "W", "W", "W", "W", "W", "W", "W", "W", "W", "W", "W", "W", "W", "W", "W", "W", "W", "W", "W", "W", "W", "W", "W", "W", "W", "W", "W", "W", "W", "W", "W", "W", "W", "W", "W", "W", "W", "W", "W", "W", "W", "W", "W", "W", "W", "W", "F"], "positions": [[-0.477, 4.718, 2.0], [0.0, 7.414, 2.0], [1.43, 0.674, 2.0], [1.906, 3.37, 2.0], [2.383, 6.066, 2.0], [4.289, 2.022, 2.0], [4.766, 4.718, 2.0], [5.242, 7.414, 2.0], [6.672, 0.674, 2.0], [7.149, 3.37, 2.0], [-2.86, 6.066, 2.0], [-0.953, 2.022, 2.0], [0.953, 5.392, 4.235], [5.242, 0.0, 4.235], [2.86, 1.348, 4.235], [3.336, 4.044, 4.235], [3.813, 6.74, 4.235], [5.719, 2.696, 4.235], [6.196, 5.392, 4.235], [0.0, 0.0, 4.235], [8.102, 1.348, 4.235], [-1.906, 4.044, 4.235], [-1.43, 6.74, 4.235], [0.477, 2.696, 4.235], [2.382, 6.068, 6.469], [6.677, 0.675, 6.469], [4.287, 2.025, 6.465], [4.767, 4.72, 6.472], [5.242, 7.411, 6.472], [7.144, 3.369, 6.469], [-2.859, 6.064, 6.469], [1.43, 0.671, 6.467], [-0.951, 2.019, 6.465], [-0.48, 4.716, 6.462], [0.003, 7.416, 6.462], [1.905, 3.373, 6.467], [3.82, 6.733, 8.722], [8.108, 1.337, 8.702], [5.713, 2.707, 8.702], [6.188, 5.399, 8.722], [-0.004, 0.005, 8.709], [-1.9, 4.034, 8.697], [-1.431, 6.74, 8.706], [2.86, 1.351, 8.699], [0.476, 2.692, 8.699], [0.954, 5.392, 8.706], [5.236, 0.01, 8.697], [3.34, 4.039, 8.709], [5.198, 7.435, 10.92], [-0.957, 1.981, 10.855], [7.157, 3.377, 10.835], [-2.791, 6.074, 10.816], [1.432, 0.679, 10.845], [-0.48, 4.693, 10.841], [0.003, 7.439, 10.841], [4.293, 2.063, 10.855], [1.904, 3.365, 10.845], [2.314, 6.058, 10.816], [6.663, 0.667, 10.835], [4.81, 4.697, 10.92], [5.004, 6.068, 12.538]], "held_atoms": [0, 1, 2, 3, 4, 5, 6, 7, 8, 9, 10, 11, 12, 13, 14, 15, 16, 17, 18, 19, 20, 21, 22, 23], "kicked_atoms": [60], "direction_of_the_kick": [0, 0, 1], "moves_of_over_0.2_Å_by_the_end_of_the_trial_at_5.294_eV": {"F 60": [0.0, 0.0, 2.66]}}, "notes_on_the_results": {"doubts": ["At 5.018 eV much binding remained where the trajectory stopped, 0.79 eV (16% of the kick). That usually means that the fragment still shares charge with the slab, which r²SCAN exaggerates. Any further loss to the slab is neglected.", "At 5.294 eV much binding remained where the trajectory stopped, 0.86 eV (16% of the kick). That usually means that the fragment still shares charge with the slab, which r²SCAN exaggerates. Any further loss to the slab is neglected."]}, "run_times": ["r²SCAN relaxation in VASP (61 atoms): 1,454 s on 32 vCPUs (AMD EPYC).", "single point in VASP (r²SCAN), 7 runs (60 to 61 atoms): 153 to 622 s each on 32 vCPUs (AMD EPYC, Intel Xeon).", "single points of a free atom or molecule in VASP, in several spin states (r²SCAN) (1 atoms): 45 s on 16 vCPUs (AMD EPYC).", "a leg of a r²SCAN trajectory in VASP, 7 runs (61 atoms): 2,594 to 6,512 s each on 32 vCPUs (AMD EPYC, Intel Xeon).", "single points in VASP (r²SCAN, r²SCAN+rVV10, PBEsol, RPBE), 2 runs (60 to 61 atoms): 207 to 406 s each on 32 vCPUs (AMD EPYC).", "single points of a free atom or molecule in VASP, in several spin states (r²SCAN, r²SCAN+rVV10, PBEsol, RPBE) (1 atoms): 59 s on 16 vCPUs (AMD EPYC).", "r²SCAN single point in VASP, with Bader's charges by critic2 (61 atoms): 236 s on 32 vCPUs (Intel Xeon)."]}